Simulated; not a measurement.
{"formula": "GdBiO3", "space_group": "Cm", "property": "surface energy and band edges", "of": {"face": "(1 1 0)", "terminations": ["half a plane of O, with O at 0.51 Å and Bi at 1.34 Å beneath it as cut", "half a plane of O, with Gd at 1.58 Å beneath it as cut"]}, "method": {"name": "r²SCAN on a slab", "program": "dft"}, "notes": ["The cut leaves half of one plane on each side, and a face that ends in a whole plane can have very different values.", "The cut breaks 7.2 Gd–O (2.32 to 2.42 Å) and 1.8 Bi–O (2.15 Å) bonds per nm², for the two new faces together.", "The slab's two sides differ, so its energy and stress are their means, and any pair of numbers is in the order of the terminations.", "The slab is bare and stoichiometric. A learned potential (PET-OMat, with Tb for Gd) chose its cut.", "The values leave out spin–orbit coupling.", "The remaining notes are on the crystal's structure and ground state.", "With spin–orbit coupling a gap in r²SCAN is usually too narrow, so it needn't be nearer the real one than the gap without.", "r²SCAN can choose the wrong magnetic order, or give one to a crystal that really has none."], "caution": "Some of these results are doubtful; see the notes after them.", "values": {"mean_surface_energy_J_per_m2": null, "ionisation_energy_eV": null, "electron_affinity_eV": null}, "structure": {"cell": {"a": 8.934, "b": 8.694, "c": 4.452, "beta": 89.48}, "sites": [["Gd", "4b", 0, 0.2441, 0], ["Bi", "2a", 0.1872, 0, 0.5162], ["Bi", "2a", 0.7133, 0, 0.64], ["O", "2a", 0.1074, 0, 0.9812], ["O", "2a", 0.4974, 0, 0.856], ["O", "4b", 0.0345, 0.1859, 0.4924], ["O", "4b", 0.2593, 0.3202, 0.9395]], "relaxed_in": "r²SCAN", "starting_structure": "a calculated one from the Alexandria database", "slab": {"atoms": 60, "thickness_A": 18.7, "surface_cell": {"a": 6.23, "b": 8.9, "gamma": 89.6}}}, "ground_state": {"method": "r²SCAN", "program": "dft", "energy_above_hull_meV_per_atom": 72, "magnetic_order": "antiferromagnetic"}, "notes_on_the_results": {"notes": ["As cut, the slab has an electric field inside, from a polar cut or from charge that passes between its sides, and it wasn't relaxed. Another termination of this face needn't have one. Such a field tilts a slab's levels, and makes its energy depend on its thickness. So its figures are unreliable, and none is given as a value.", "The remaining notes are on the crystal's structure and ground state.", "Without spin–orbit coupling, a wide gap in r²SCAN of an oxide of Bi is typically within about 10% of the measured edge of absorption."], "on_the_method": {"known_error": "None applies, since it gives no value."}}, "run_times": {"this_property": ["The learned potential PET-OMat, first guess at the structure, which DFT may not use (20 atoms): 10 s on 4 vCPUs (AMD EPYC).", "The learned potential PET-OMat, screening and relaxations of candidate slabs, 6 runs (at most 96 atoms): from 1.7 min to 8.1 min (both of those: 1 face) on 16 vCPUs (AMD EPYC), summing to 25 min.", "r²SCAN single point, 22 runs (spin-polarised): from 12 s (20 atoms, 48 k-points) to 50 min (60 atoms, 81 k-points, cell with vacuum) on 16 vCPUs (AMD EPYC), summing to 1.9 h.", "r²SCAN single point, 2 runs (120 atoms, 28 k-points, spin-polarised, cell with vacuum): 7.2 to 27 min each on 32 vCPUs (Intel Xeon).", "r²SCAN relaxation in a fixed cell, 2 runs (4 k-points, spin-polarised, cell with vacuum): 2.2 min (60 atoms, 7 steps) and 2.5 min (100 atoms, 6 steps) on 16 vCPUs (AMD EPYC).", "r²SCAN single point with band energies (100 atoms, 9 k-points, bands at 20 k-points, spin-polarised, cell with vacuum): 7.5 min on 16 vCPUs (AMD EPYC).", "r²SCAN single point with band energies, 2 runs (20 atoms, bands at 1 k-point, spin-polarised): 18 s (18 k-points) and 26 s (30 k-points) on 4 vCPUs (AMD EPYC).", "HSE06 single point with band energies (20 atoms, 18 k-points, bands at 4 k-points, spin-polarised): 87 s on 16 vCPUs (AMD EPYC).", "HSE06 single point (60 atoms, 4 k-points, spin-polarised, cell with vacuum): 4.2 min on 16 vCPUs (AMD EPYC).", "Together these used 60 vCPU-hours.", "These runs were for 7 cuts of its faces together."]}}